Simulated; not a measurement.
{"formula": "Rb5AuF8", "space_group": "I-4", "property": "Bader charges", "method": {"name": "r²SCAN, with Bader's analysis of the density", "program": "our DFT code", "known_error": "In our tests on over 100 crystals, our DFT code's and VASP's mean charges of an element differed by 0.01 e in the median, and by about 0.3 e at most, in perchlorates, where our DFT code's match a calculation with all the electrons."}, "notes": ["Sites are numbered by element in the order of the structure's list, and are given only where an element's atoms differ by 0.05 e or more.", "A Bader charge is not an oxidation state: in a salt it's usually smaller, and in an alloy it also counts how the atoms share the space.", "Our own script averages the atoms' charges, and gives any maximum of the density on a bond between two like atoms of a non-metal or metalloid to those atoms.", "The values leave out spin–orbit coupling.", "The remaining notes are on the crystal's structure and ground state.", "In our tests on compounds of Rh, Ir, Pd, Pt or Au with oxygen or a halogen, the gap in r²SCAN was typically 30 to 50% narrower than HSE06's, which may itself be too wide."], "values": {"mean_charges_e": {"Rb": 0.89, "Au": 1.51, "F": -0.75}, "charges_of_unlike_sites_e": {"F1": -0.62, "F2": -0.87}, "mean_basin_volumes_Å3": {"Rb": 25.5, "Au": 18.2, "F": 16.5}}, "structure": {"cell": {"a": 8.106, "c": 8.699}, "sites": [["Rb", "2a", 0, 0, 0], ["Rb", "8g", 0.1323, 0.2811, 0.6059], ["Au", "2c", 0, 0.5, 0.25], ["F", "8g", 0.0275, 0.2624, 0.2578], ["F", "8g", 0.1081, 0.3121, 0.9181]], "relaxed_in": "r²SCAN", "starting_structure": "a calculated one from the Alexandria database"}, "ground_state": {"method": "r²SCAN", "program": "our DFT code", "energy_above_hull_meV_per_atom": 44, "magnetic_order": "none"}, "notes_on_the_results": {"notes": ["The basins leave out 3% of the cell, where the density is under 0.001 electrons per bohr³."]}, "run_times": {"this_property": ["Our DFT code, r²SCAN single point with Bader charges (14 atoms, 192 k-points): 33 s on 4 vCPUs (Intel Xeon)."]}}